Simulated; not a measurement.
{"formula": "TiV2Ir", "space_group": "F-43m", "property": "Mössbauer parameters", "of": {"nucleus": "193Ir"}, "method": {"name": "r²SCAN", "program": "dft", "known_error": "In our tests its isomer shifts missed 7 measured ones by 0.12 mm/s on average, of a range of 2.5, but none was in an alloy."}, "notes": ["The parameters are for atoms at rest. They are calculated with harder PAW data than usual. Velocities are for the γ ray of 73 keV.", "The hyperfine field rests on the calculated magnetic order, leaves out its orbital and dipolar parts, which can be as large, and isn't given as a value. It has hardly been tested at this nucleus, and may be several times off.", "The isomer shift is against Ir metal, from the density at the nucleus by a straight line that is fitted to the measured shifts of 7 sites. So few sites make the known error itself unsure, and five of them are complex ions, which we calculated in salts of our own choice.", "The values leave out spin–orbit coupling.", "The remaining notes are on the crystal's structure and ground state.", "r²SCAN can give a metal moments that are too large, or that the real one lacks, and can choose the wrong order."], "structure": {"cell": {"a": 6.093}, "sites": [["Ti", "4a", 0, 0, 0], ["V", "4b", 0.5, 0.5, 0.5], ["V", "4c", 0.25, 0.25, 0.25], ["Ir", "4d", 0.75, 0.75, 0.75]], "relaxed_in": "r²SCAN", "starting_structure": "a calculated one from the Open Quantum Materials Database"}, "values": {"sites": {"Ir": {"isomer_shift_mm_per_s": 1.99, "quadrupole_splitting_mm_per_s": 0, "contact_hyperfine_field_T": null}}}, "ground_state": {"method": "r²SCAN", "program": "dft", "energy_above_hull_meV_per_atom": 49, "magnetic_order": "ferrimagnetic"}, "notes_on_the_results": {"notes": ["At Ir the calculation gives a contact hyperfine field of +0.5 T, counted as positive along the crystal's net spin moment.", "By Löwdin's projections, Ir's d orbitals hold 7.89 electrons. These counts move charge from anions to cations, so they compare only between sites with like neighbours, and to about 0.03 electron.", "The remaining notes are on the crystal's structure and ground state.", "Another structure of this formula, one from OQMD in space group Ama2, lies 7 meV per atom below the crystal."]}, "run_times": {"this_property": ["r²SCAN single point with electric field gradients (4 atoms, 26×26×26 k-mesh, spin-polarised, 800 eV cutoff): 3.3 min on 16 vCPUs (Intel Xeon).", "r²SCAN single point with electric field gradients (4 atoms, 19×19×19 k-mesh, spin-polarised, 800 eV cutoff): 4.7 min on 4 vCPUs (Intel Xeon).", "r²SCAN single point (4 atoms, 16×16×16 k-mesh, spin-polarised): 1.8 min on 4 vCPUs (Intel Xeon).", "Together these used 78 vCPU-minutes."]}}